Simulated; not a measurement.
{"formula": "KH3As4O12", "space_group": "P1", "property": "electric field gradients and quadrupole couplings", "method": {"name": "r²SCAN", "program": "dft", "known_error": "In our tests on 74 crystals, 83 quadrupole couplings of various elements lay typically 10% from the measured ones, and within 25% four times in five, though small ones can be far off."}, "notes": ["The gradients are for atoms at rest. Vzz is the tensor's principal value of largest size. A coupling is the size of eQVzz/h, for the isotope's tabulated quadrupole moment Q (Stone, IAEA, INDC(NDS)-0833, 2021). A site's number counts its element's sites in the structure's order.", "Our tests had no ²H. Where water or a CH₃, NH₃ or NH₄ group turns, a measured coupling is an average, and can be far smaller.", "The remaining notes are on the crystal's structure and ground state.", "The gap in r²SCAN is typically 20 to 30% too narrow, by our tests."], "caution": "Some of these results are doubtful; see the notes after them.", "structure": {"cell": {"a": 5.168, "b": 6.985, "c": 7.617, "alpha": 63.48, "beta": 79.33, "gamma": 84.58}, "sites": [["K", "1a", 0.0057, -0.0089, 0.003], ["H", "1a", 0.4918, 0.3486, 0.7189], ["H", "1a", 0.5012, 0.6593, 0.2828], ["H", "1a", 0.9745, 0.4965, 0.982], ["As", "1a", 0.1517, 0.3339, 0.31], ["As", "1a", 0.3991, 0.8847, 0.4266], ["As", "1a", 0.5927, 0.1294, 0.5696], ["As", "1a", 0.8375, 0.6839, 0.6813], ["O", "1a", 0.0965, 0.5476, 0.1085], ["O", "1a", 0.107, 0.7158, 0.5035], ["O", "1a", 0.2259, 0.1198, 0.2549], ["O", "1a", 0.3056, 0.9659, 0.6251], ["O", "1a", 0.418, 0.3749, 0.3941], ["O", "1a", 0.4838, 0.1932, 0.7698], ["O", "1a", 0.5066, 0.8152, 0.2298], ["O", "1a", 0.5759, 0.6325, 0.6036], ["O", "1a", 0.6912, 0.0403, 0.3753], ["O", "1a", 0.7673, 0.8887, 0.746], ["O", "1a", 0.8845, 0.4598, 0.8871], ["O", "1a", 0.8884, 0.2894, 0.4985]], "relaxed_in": "r²SCAN", "starting_structure": "a calculated one from the Materials Project"}, "values": {"sites": {"K": {"Vzz_1e21_V_per_m2": -1.19, "asymmetry": 0.87, "isotope": "39K", "quadrupole_coupling_size_MHz": 1.74, "highest_NQR_line_MHz": 0.973}, "H1": {"Vzz_1e21_V_per_m2": 3.58, "asymmetry": 0.12, "isotope": "2H", "quadrupole_coupling_size_MHz": 0.247, "highest_NQR_line_MHz": 0.193}, "H2": {"Vzz_1e21_V_per_m2": 3.54, "asymmetry": 0.12, "isotope": "2H", "quadrupole_coupling_size_MHz": 0.245, "highest_NQR_line_MHz": 0.191}, "H3": {"Vzz_1e21_V_per_m2": 1.46, "asymmetry": 0.33, "isotope": "2H", "quadrupole_coupling_size_MHz": 0.101, "highest_NQR_line_MHz": 0.084}, "As1": {"Vzz_1e21_V_per_m2": -9.55, "asymmetry": 0.27, "Vzz_axis": "towards a neighbouring O", "isotope": "75As", "quadrupole_coupling_size_MHz": 71.8, "highest_NQR_line_MHz": 36.3}, "As2": {"Vzz_1e21_V_per_m2": -11.8, "asymmetry": 0.76, "Vzz_axis": "towards a neighbouring O", "isotope": "75As", "quadrupole_coupling_size_MHz": 88.5, "highest_NQR_line_MHz": 48.3}, "As3": {"Vzz_1e21_V_per_m2": -11.2, "asymmetry": 0.94, "Vzz_axis": "towards a neighbouring O", "isotope": "75As", "quadrupole_coupling_size_MHz": 84.3, "highest_NQR_line_MHz": 48.0}, "As4": {"Vzz_1e21_V_per_m2": -2.8, "asymmetry": 0.34, "Vzz_axis": "at 34° to its shortest bond (to O)", "isotope": "75As", "quadrupole_coupling_size_MHz": 21.0, "highest_NQR_line_MHz": 10.7}, "O1": {"Vzz_1e21_V_per_m2": 14.2, "asymmetry": 0.38, "isotope": "17O", "quadrupole_coupling_size_MHz": 8.8, "highest_NQR_line_MHz": 2.57}, "O2": {"Vzz_1e21_V_per_m2": 15.5, "asymmetry": 0.66, "isotope": "17O", "quadrupole_coupling_size_MHz": 9.56, "highest_NQR_line_MHz": 2.68}, "O3": {"Vzz_1e21_V_per_m2": 14.2, "asymmetry": 0.79, "isotope": "17O", "quadrupole_coupling_size_MHz": 8.78, "highest_NQR_line_MHz": 2.41}, "O4": {"Vzz_1e21_V_per_m2": -12.1, "asymmetry": 0.96, "isotope": "17O", "quadrupole_coupling_size_MHz": 7.5, "highest_NQR_line_MHz": 2.0}, "O5": {"Vzz_1e21_V_per_m2": 13.9, "asymmetry": 0.84, "isotope": "17O", "quadrupole_coupling_size_MHz": 8.59, "highest_NQR_line_MHz": 2.33}, "O6": {"Vzz_1e21_V_per_m2": -14.3, "asymmetry": 0.85, "isotope": "17O", "quadrupole_coupling_size_MHz": 8.85, "highest_NQR_line_MHz": 2.4}, "O7": {"Vzz_1e21_V_per_m2": -14.2, "asymmetry": 0.86, "isotope": "17O", "quadrupole_coupling_size_MHz": 8.82, "highest_NQR_line_MHz": 2.38}, "O8": {"Vzz_1e21_V_per_m2": 13.9, "asymmetry": 0.85, "isotope": "17O", "quadrupole_coupling_size_MHz": 8.58, "highest_NQR_line_MHz": 2.33}, "O9": {"Vzz_1e21_V_per_m2": 11.5, "asymmetry": 1.0, "isotope": "17O", "quadrupole_coupling_size_MHz": 7.11, "highest_NQR_line_MHz": 1.88}, "O10": {"Vzz_1e21_V_per_m2": 14.4, "asymmetry": 0.79, "isotope": "17O", "quadrupole_coupling_size_MHz": 8.89, "highest_NQR_line_MHz": 2.43}, "O11": {"Vzz_1e21_V_per_m2": 13.4, "asymmetry": 0.88, "isotope": "17O", "quadrupole_coupling_size_MHz": 8.29, "highest_NQR_line_MHz": 2.24}, "O12": {"Vzz_1e21_V_per_m2": 15.5, "asymmetry": 0.67, "isotope": "17O", "quadrupole_coupling_size_MHz": 9.59, "highest_NQR_line_MHz": 2.68}}}, "ground_state": {"method": "r²SCAN", "program": "dft", "energy_above_hull_meV_per_atom": 0, "magnetic_order": "none"}, "notes_on_the_results": {"notes": ["By Löwdin's projections, As1's p orbital along the axis of Vzz holds 0.65 electrons, and the two across it 0.65 each on average; As2's p orbital along the axis of Vzz holds 0.66 electrons, and the two across it 0.65 each on average; As3's p orbital along the axis of Vzz holds 0.66 electrons, and the two across it 0.65 each on average. These counts move charge from anions to cations, so they compare only between sites with like neighbours, and to about 0.03 electron. In our tests an imbalance of under 0.2 electron followed the gradient poorly.", "Where the asymmetry is near 1, Vzz's sign and axis say little."]}, "run_times": {"this_property": ["r²SCAN single point with electric field gradients (20 atoms, 175 k-points): 19 s on 16 vCPUs (AMD EPYC).", "r²SCAN single point (20 atoms, 175 k-points): 27 s on 16 vCPUs (AMD EPYC).", "Together these used 12 vCPU-minutes."]}}